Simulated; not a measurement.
{"formula": "Au4SnBi2Sb", "space_group": "I4/mmm", "property": "electric field gradients and quadrupole couplings", "method": {"name": "r²SCAN+rVV10", "program": "dft", "known_error": "In our tests on 74 crystals, 83 quadrupole couplings of various elements lay typically 10% from the measured ones, and within 25% four times in five, though small ones can be far off."}, "notes": ["Spin–orbit coupling is left out, which can move the gradients at and beside Au, Sn, Bi and Sb. In our tests it moved some heavy elements' by next to nothing, and Bi's in Bi₂Se₃ by over half."], "caution": "Some of these results are doubtful; see the notes after them.", "values": {"sites": null}, "structure": {"cell": {"a": 5.765, "c": 11.529}, "sites": [["Au", "4c", 0, 0.5, 0], ["Au", "4e", 0, 0, 0.2476], ["Sn", "2a", 0, 0, 0], ["Bi", "4d", 0, 0.5, 0.25], ["Sb", "2b", 0, 0, 0.5]], "relaxed_in": "r²SCAN+rVV10", "starting_structure": "a calculated one from the Alexandria database"}, "ground_state": {"method": "r²SCAN+rVV10", "program": "dft", "energy_above_hull_meV_per_atom": 46, "magnetic_order": "none"}, "notes_on_the_results": {"notes": ["The gradients are for atoms at rest. Vzz is the tensor's principal value of largest size, in 10²¹ V/m², and η its asymmetry. C_Q is the size of eQVzz/h, for ²⁰⁹Bi, which has spin 9/2 and Q = −422 mb (arXiv:2503.19488). A site's number counts its element's sites in the structure's order. None is given as a value, since a gradient at Bi didn't settle.", "The gradient at Bi didn't settle, since its Vzz of about +1.18 changes by 0.50 on a coarser mesh of k-points.", "Vzz at other sites: Au1 +6.54, Au2 +0.07, Sn −4.23, Sb +1.20. Vzz at Au2 and Sb is unsure, since it changes much with the k-points.", "At another element's site that isn't called unsure, a coarser mesh of k-points may change the gradient by up to a quarter, or by 0.04 × 10²¹ V/m² where it is small.", "The remaining notes are on the crystal's structure and ground state.", "The crystal's relaxation began in space group Fmmm with 8 atoms in the primitive cell, and ended within 0.03 Å of the higher symmetry of space group I4/mmm."]}, "run_times": {"this_property": ["r²SCAN+rVV10 single point with electric field gradients, 2 runs (8 atoms, 800 eV cutoff): 45 s (972 k-points) and 69 s (2,025 k-points) on 16 vCPUs (AMD EPYC)."]}}